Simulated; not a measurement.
{"formula": "Bi2Ge2Se5", "space_group": "P-3m1", "property": "point defect", "of": {"defect": "Se vacancy", "site": ["Se", "2d", "1/3", "2/3", 0.4128]}, "method": {"name": "r²SCAN+rVV10 supercell at one k-point, searched from several starting structures in PBEsol, corrected for its size, and set against HSE06's band edges", "program": "VASP 6.6.1, with our DFT code for the band edges and the permittivity, and pydefect 0.10.1 for the correction", "known_error": "Seven anion vacancies' levels were 0.6 eV from measured ones on average; formation energies were 0.5 eV off for Schottky and Frenkel pairs, nearly all in halides, and a like calculation of neutral oxygen vacancies was 0.8 eV off."}, "notes": ["The remaining notes are on the crystal's structure and ground state.", "The ground state's two gaps alone don't show whether spin–orbit coupling has inverted the bands.", "Without spin–orbit coupling, the gap in r²SCAN+rVV10 of a compound of Pb, Bi or Po can be far wider than the real one, as it is in PbTe and Bi₂Te₃.", "With spin–orbit coupling a gap in r²SCAN+rVV10 is usually too narrow, unless the bands are inverted, so it needn't be nearer the real one than the gap without."], "caution": "Some of these results are doubtful; see the notes after them.", "structure": {"cell": {"a": 4.061, "c": 16.313}, "sites": [["Bi", "2c", 0, 0, 0.3151], ["Ge", "2d", "1/3", "2/3", 0.0974], ["Se", "1a", 0, 0, 0], ["Se", "2d", "1/3", "2/3", 0.4128], ["Se", "2d", "1/3", "2/3", 0.8072]], "relaxed_in": "r²SCAN+rVV10", "starting_structure": "a calculated one, made by putting other elements into a structure from the Materials Project or the Crystallography Open Database and relaxing it with the learned potential PET-OMat"}, "values": {"host_band_gap_eV": 0.79, "stable_charges": [2, 1, 0], "further_charges_may_be_stable": true, "transition_levels": [{"charges": "+2/+1", "above_valence_band_eV": 0.51, "below_conduction_band_eV": 0.27}, {"charges": "+1/0", "above_valence_band_eV": 0.54, "below_conduction_band_eV": 0.25}], "formation_energy_with_fermi_level_at_valence_band_top_eV": {"+2": 0.07, "+1": 0.58, "0": 1.12}, "formation_energy_with_fermi_level_in_mid_gap_eV": 0.86, "growth_for_these_energies": {"favours_the_defect": "most", "chemical_potentials_from_elements_at_0_K_eV": {"Se": -0.48}, "in_equilibrium_with": ["the phases into which the crystal would decompose, in its place", "elemental Ge", "solid GeSe from Alexandria"]}, "opposite_growth": {"chemical_potentials_from_elements_at_0_K_eV": {"Se": -0.42}, "in_equilibrium_with": ["the phases into which the crystal would decompose, in its place", "solid GeSe from Alexandria", "solid GeSe₂ from the Materials Project"], "adds_to_formation_energy_eV": 0.07}, "unpaired_electrons": {"+2": 0, "+1": 1, "0": 0}, "capture_of_a_carrier": {"charge_before": 1, "captures": "hole", "zero_phonon_line_eV": 0.51, "relaxation_energy_eV": 0.21, "mean_phonon_energy_meV": 12, "huang_rhys_factor": 17.4, "classical_barrier_to_nonradiative_capture_eV": 0.11, "emission_peak_if_radiative_eV": 0.31, "emission_width_at_300_K_eV": 0.25}}, "ground_state": {"method": "r²SCAN+rVV10", "program": "our DFT code", "energy_above_hull_meV_per_atom": 41, "magnetic_order": "none"}, "notes_on_the_results": {"notes": ["By its imaginary polar vibration the perfect crystal would distort at 0 K, and these numbers are for the undistorted form.", "Charges from +2 to 0 were calculated, in a supercell of 63 atoms whose images lie 10.7 Å apart. There, at one mean-value k-point, away from Γ, VASP relaxed nine defect structures with PBEsol, and then, with r²SCAN+rVV10, the best at each charge that the defect held. A relaxation stops, often at its first step in the second functional, once it is predicted to gain under 4 meV more in the first or 8 meV in the second, and that gain is counted. One that runs out of steps may have up to 50 meV left. The size correction (after Kumagai and Oba) uses a static permittivity taken as 26 to over 200 by axis. In our DFT code's perturbation theory with r²SCAN a polar vibration is imaginary, at 70i cm⁻¹, so the crystal has no static permittivity of its own, and that vibration is taken as real and very soft. Of three sites it is on the one that is lowest at a charge of +2, by 0.13 and 0.25 eV in PBEsol. Its other charges were started only there, and on another site its levels may differ.", "Aligned by the mean electrostatic potential, HSE06's valence-band top lies 0.11 eV below r²SCAN+rVV10's, and its conduction-band bottom 0.08 eV above r²SCAN+rVV10's, whose gap is 0.60 eV with the supercell's settings. These values leave out spin–orbit coupling, which narrows the ground state's gap by 0.37 eV. Unless it is said below, a deep level stays put while those edges move, so its depth changes by that edge's shift.", "At a charge of +2, its 3 nearest Bi (at first 2.84 Å away) move about 0.1 Å outwards. At a charge of +1, with one unpaired electron and 38% of the atoms' spin on one Bi, its 3 nearest Bi (at first 2.84 Å away) move by up to 0.2 Å inwards. At a charge of 0, its 3 nearest Bi (at first 2.84 Å away) move about 0.15 Å inwards.", "These energies put the crystal 41 meV per atom above its competing phases of other formulas, so it is taken as level with them, which narrows the chemical potentials' range or fixes them.", "At a charge of +1 the defect can capture a hole from the valence-band top, which frees 0.51 eV. The atoms then move, by 8.3 amu^½ Å in mass-weighted distance, and give 0.21 eV to phonons, so the emission peaks at 0.31 eV. Of that relaxation, 0.07 eV is the correction for the cell's size, mostly for the ions' polarisation beyond it. The motion and its forces are only those within the cell. By the forces that set off that motion, the phonons' mean energy is 12 meV, and so the Huang–Rhys factor is 17. That makes the band 0.12 eV wide at half its height in the cold, and 0.25 eV at 300 K. The two states' parabolas cross 0.11 eV up, which is the classical barrier to capture without light. Any error in HSE06's gap passes into these energies. Stiff modes rule the phonons' mean energy, so the Huang–Rhys factor is a lower bound. In our tests in GaN, this method's emission peaks were 0.15 to 0.9 eV too low.", "No run was made at a negative charge, since the search stops where PBEsol shows no level of the defect's own for more electrons, so such a state isn't ruled out.", "The charge +1 is stable by only 0.01 eV, which is within this method's error, so it may not be stable at all."]}, "run_times": {"this_property": ["Our DFT code, r²SCAN single point, 2 runs (9 atoms): 10 s (72 k-points) and 11 s (225 k-points) on 4 vCPUs (AMD EPYC).", "Our DFT code, r²SCAN single point with band energies (9 atoms, 144 k-points, bands at 95 k-points): 12 s on 16 vCPUs (AMD EPYC).", "Our DFT code, r²SCAN single point with band energies, 2 runs (9 atoms, 144 k-points): 12 s (bands at 20 k-points) and 13 s (bands at 15 k-points) on 4 vCPUs (AMD EPYC).", "Our DFT code, HSE06 single point with band energies (9 atoms, 98 k-points, bands at 5 k-points): 2.2 min on 16 vCPUs (Intel Xeon).", "Our DFT code, r²SCAN single point with band energies (9 atoms, 98 k-points, bands at 4 k-points): 7 s on 4 vCPUs (Intel Xeon 6975P-C).", "Our DFT code, r²SCAN DFPT Γ-point phonons, permittivity and Born charges with their ground state (9 atoms, 225 k-points, 1,152-point k-mesh for the density and further k-points of its own for the field's response): 9 s on one H100 GPU.", "pydefect, finite-size charge corrections, 10 runs: 2 to 4 s each on 4 vCPUs, summing to 25 s.", "Its runs, timed or not, include those on the perfect crystal, and any on an element, but not those behind its hull of competing phases."]}}